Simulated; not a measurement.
{"formula": "TaMo3B2C2", "space_group": "Amm2", "property": "optical response and colour of a metal", "method": {"name": "r²SCAN", "program": "dft", "known_error": "In our tests on 21 metals, its reflectance near 633 nm missed the measured one by 4 percentage points in the median, but by 19 to 28 in copper, TiN and AuAl₂, and in an earlier test by 38 in VN."}, "notes": ["The spectrum is that of independent particles, without local fields or spin–orbit coupling. The free electrons' damping isn't calculated, but taken as 0.1 eV. The transitions between bands are smeared by 0.1 eV, and their lifetimes, which would smooth peaks and dips, are left out.", "A reflectance is a flat surface's at normal incidence, and the colour is that of its mirror reflection in daylight. They and ε are means over polarisations. The film is free-standing and has that mean ε, and the sunlight is AM1.5G. The sphere is far smaller than the wavelength, and a value for a range is a mean over photon energy.", "The lowest plasmon is taken as the first energy at which ε₁ rises through zero with an ε₂ under 2, or under 5 if that zero is sharp."], "structure": {"cell": {"a": 3.093, "b": 3.117, "c": 17.464}, "sites": [["Ta", "2a", 0, 0, 0], ["Mo", "2a", 0, 0, 0.244], ["Mo", "2b", 0.5, 0, 0.3847], ["Mo", "2b", 0.5, 0, 0.6336], ["B", "2a", 0, 0, 0.8452], ["B", "2b", 0.5, 0, 0.7871], ["C", "2a", 0, 0, 0.1256], ["C", "2b", 0.5, 0, 0.5084]], "relaxed_in": "r²SCAN", "starting_structure": "a calculated one from the Materials Project"}, "values": {"unscreened_plasma_energy_of_free_electrons_eV": 4.01, "least_unscreened_plasma_energy_over_polarisations_eV": 2.58, "polarisation_of_plasmon_and_onset": "along a", "lowest_plasmon_eV": null, "interband_onset_eV": null, "reflectance_percent": {"450 nm": 57, "550 nm": 57, "633 nm": 56, "650 nm": 56}, "permittivity_at_633_nm": {"ε1": 11, "ε2": 31}, "interband_ε2": {"0.5 eV": 75, "0.75 eV": 39, "1 eV": 33, "1.25 eV": 28, "1.5 eV": 27, "2 eV": 31, "3 eV": 19, "5 eV": 13}, "colour_CIELAB": {"L*": 80, "a*": -1, "b*": 0, "C*": 1}, "sunlight_absorbed_by_an_opaque_piece_percent": 42, "daylight_through_a_10_nm_film_percent": 14, "width_of_hyperbolic_range_eV": 0.0, "absorption_of_a_small_sphere_in_water_um2_per_um3": {"400 to 700 nm": 10, "700 to 1350 nm": 4.1}, "mean_interband_ε2_from_800_to_2500_nm": 36}, "ground_state": {"method": "r²SCAN", "program": "dft", "energy_above_hull_meV_per_atom": 34, "magnetic_order": "none"}, "notes_on_the_results": {"notes": ["The free electrons' plasma energy is 4.01 eV (4.6 along a, 4.5 along b and 2.6 along c). The plasmon is given for light polarised along a, where the crystal conducts best. That polarisation's ε₁ first rises through zero at 1.05 eV, but with an ε₂ of 30 that is too damped to count as a plasmon. That polarisation has no plasmon up to 24 eV.", "For light polarised along a, the ε₂ of the transitions between bands is already over 1 at 0.3 eV, the lowest energy that is looked at, so no onset is given.", "At 633 nm, depending on the polarisation, it reflects 60% along a, 56% along b and 53% along c, a contrast of 7 points.", "The absorption of a small sphere of it in water has no strong, clear peak between 0.5 and 5 eV, but rises to 37 μm² per μm³ by 5 eV. The sphere's plasmon needs ε₁ near −3.5 and a small ε₂.", "From 4.75 eV to 6.27 eV, ε₁ is negative for one polarisation and positive for another, and that is the widest of several such stretches. But to count as hyperbolic it has to be larger in size than ε₂ in both, and no such range is 0.05 eV wide. Within that stretch it comes nearest at 5.24 eV, where ε is 4.8 + 13i along a, 1.7 + 11i along b and −4.7 + 13i along c."]}, "run_times": {"this_property": ["r²SCAN single point with independent-particle optics (8 atoms, 704 k-points, 352-point k-mesh for the optics, 86 bands, k·p interpolation between the k-points): 57 s on 4 vCPUs (AMD EPYC)."]}}